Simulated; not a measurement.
{"formula": "Li2YbNb2O7", "space_group": "Imm2", "property": "magnetic ground state among collinear orders", "method": {"name": "r²SCAN", "program": "dft", "known_error": "On compounds of Ce, Yb and the actinides in our tests, it told rightly whether a magnet has a net moment or is an antiferromagnet in 29 of 41, and gave moments to 30 of 43 that have no magnetic order. Its competing phases and elements may have used any of our builds. Put on one zero, their energies agreed within 0.13 meV per atom in nine of ten, but about one magnetic run in fifty ended in another state."}, "notes": ["The moments are spins alone, and a site's is that within a sphere whose radius is about 0.4 of its atom's shortest bond.", "The values with spin–orbit coupling rest on a further run, with no atom moved and the spins started along c. All the others leave it out.", "r²SCAN binds trivalent Yb too weakly, by about 0.6 eV for each Yb atom beyond its usual error, and divalent YbCl₂ by 0.4, in our tests against measurement. It also puts Yb's filled 4f levels too high, which narrows the gap of a compound of divalent Yb or closes it.", "Without a U, r²SCAN can turn an insulating oxide or halide with moments into a metal.", "r²SCAN can give a metal moments that are too large, or that the real one lacks, and can choose the wrong order."], "caution": "Some of these results are doubtful; see the notes after them.", "structure": {"cell": {"a": 3.925, "b": 18.039, "c": 3.965}, "sites": [["Li", "4d", 0, 0.2534, 0], ["Yb", "2a", 0, 0, 0.4178], ["Nb", "4d", 0, 0.386, 0.4804], ["O", "2b", 0, 0.5, 0.5401], ["O", "4d", 0, 0.098, -0.0077], ["O", "4d", 0, 0.2822, 0.5043], ["O", "4d", 0, 0.398, -0.0027]], "relaxed_in": "r²SCAN", "starting_structure": "a calculated one from the Alexandria database"}, "values": {"magnetic_order": "ferromagnetic", "kind_of_order_is_decided_in_this_method": false, "net_moment_μB_per_formula_unit": 0.25, "magnetisation_T": 0.02, "site_moments_μB": {"Yb": 0.29}, "spin_polarisation_at_fermi_level_percent": -87, "with_spin_orbit": {"sizes_of_spin_moments_μB": {"Yb": 0.19}, "net_spin_moment_μB_per_formula_unit": 0.17}, "without_it_on_the_same_k_points": {"sizes_of_spin_moments_μB": {"Yb": 0.3}, "net_spin_moment_μB_per_formula_unit": 0.28}, "list_of_orders": [{"order": "parallel spins", "energy_meV_per_magnetic_atom": 0}, {"order": "spins opposed in none of the Yb–Yb pairs at 3.92 Å, none at 3.96 Å, none at 5.58 Å and all at 9.45 Å", "energy_meV_per_magnetic_atom": 0.0}, {"order": "spins opposed in all of the Yb–Yb pairs at 3.92 Å, all at 3.96 Å, none at 5.58 Å and half at 9.45 Å", "energy_meV_per_magnetic_atom": 0.6}, {"order": "spins opposed in all of the Yb–Yb pairs at 3.92 Å, none at 3.96 Å, all at 5.58 Å and half at 9.45 Å", "energy_meV_per_magnetic_atom": 1.7}]}, "ground_state": {"method": "r²SCAN", "program": "dft", "energy_above_hull_meV_per_atom": 52}, "notes_on_the_results": {"notes": ["By their coarse meshes of k-points, the list's energies can be several meV off.", "The polarisation is averaged over about 0.1 eV, and is negative since it favours the minority spin.", "The magnetic order is undecided, since the lowest states are too close to rank with confidence. The values are for one of them. The pairs that O bridges at over 140° are Yb–O–Yb at 5.58 Å (166°).", "This is the lowest state found from eight collinear starts. The list's distances and energies, per Yb, are from rougher runs with fewer k-points, on the structure relaxed from parallel spins. With the two compared states relaxed and with the full k-points, the best other state lies within 0.1 meV per Yb of it. The list leaves out further states, from +1.7 up.", "Spin–orbit coupling takes the ground state's density of states at the Fermi level from 0.45 to 0.64 per eV per atom. So large a change may come from a sharp peak, and is then unreliable."]}}